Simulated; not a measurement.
{"formula": "Cs3Fe2S4", "space_group": "Pnma", "property": "lattice thermal conductivity", "of": {"temperature_K": 300}, "method": {"name": "the phonons' Boltzmann equation with three-phonon, four-phonon and isotope scattering but none by spins, and wave-like tunnelling between branches, on forces from r²SCAN+rVV10", "program": "The DFT code, phono3py 4.13 and FourPhonon 1.3, with our own scripts for the force constants", "known_error": "In our test of r²SCAN near 300 K on 44 crystals that are bonded in three dimensions, it lay typically 13% above single crystals' measured values and 50% above polycrystals', and one in ten was off by a factor of 2. None of those was a metal or a magnet, or held hydrogen."}, "notes": ["The crystal is taken as perfectly ordered, and any mixing of its elements on one kind of site, as in a solid solution, would usually lower the conductivity, and greatly if their masses differ widely.", "The conductivity is a mean over directions, for the perfect lattice as it is at 0 K, whether or not that survives to this temperature.", "The force constants were fitted to the forces in 40 randomly displaced supercells, with Born charges found by perturbation theory with PBEsol+U, on the crystal as relaxed in that, with a U of 3.5 eV on Fe.", "The forces are those of the antiferromagnetic state that was calculated, at 0 K. Heat that the spins carry is left out, and so is their scattering of phonons. That scattering would lower the lattice's part, above all where the spins are disordered. In our test at 300 K, MnF₂, MnO and MnTe, and NiO and Fe₂O₃ with a U, came out at 0.7 to 1.4 times their measured conductivities, but Cr₂O₃ at 3.4 times.", "The strongest bonds set the cubic forces' share, which says little of a loosely held atom.", "The carriers' medians are weighted by the heat that each mode carries, and that of the free path needn't be the product of the other two. These medians follow whichever modes still carry the heat, so more scattering can raise them.", "The carriers' speed along a direction is only its part that way, and the figures that name no direction are of the mean.", "Branches are counted from the lowest at each wavevector.", "The phonons' mesh has 175 wavevectors, and a listed mode's share of the heat is that of all its equivalent wavevectors together. The modes nearest Γ also stand for the longer waves that the mesh misses, so their shares, and those of the lowest frequencies, depend on the mesh.", "Tunnelling between branches is in the conductivity, and is left out of the shares of the heat and of the medians.", "An element's sites are numbered in the order in which the structure lists them.", "The heat capacity and the diffusivity too are the vibrations' alone.", "Wavevectors q are in the reciprocal axes of the conventional cell.", "The remaining notes are on the crystal's structure and ground state.", "Without a U, the gap in r²SCAN+rVV10 of a compound with moments on an open d shell can be several times too narrow.", "r²SCAN+rVV10 can choose the wrong magnetic order, or give one to a crystal that really has none."], "values": {"conductivity_W_per_m_K": 0.58, "conductivity_by_axis_W_per_m_K": {"a": 0.51, "b": 0.86, "c": 0.37}, "isotopically_pure_conductivity_W_per_m_K": 0.59, "conductivity_in_100_nm_grains_W_per_m_K": 0.52, "conductivity_by_axis_within_one_100_nm_grain_W_per_m_K": {"a": 0.44, "b": 0.82, "c": 0.32}, "frequency_below_which_heat_is_carried_in_100_nm_grains_cm-1": {"50%": 46, "90%": 167}, "percent_of_heat_by_the_lowest_three_branches_in_100_nm_grains": 33, "lattice_thermal_diffusivity_mm2_per_s": 0.44, "isochoric_heat_capacity_MJ_per_m3_K": 1.31, "heat_carriers": {"median_free_path_nm": 3.5, "median_speed_km_per_s": 1.4, "median_lifetime_ps": 4.0, "percent_of_heat_capacity_that_carries_half_the_heat": 2.8}, "heat_carriers_along_the_best_direction": {"median_speed_km_per_s": 1.2, "median_lifetime_ps": 1.6, "percent_of_heat_capacity_that_carries_half_the_heat": 3.1}, "heat_carriers_along_the_worst_direction": {"median_speed_km_per_s": 1.0, "median_lifetime_ps": 8.5, "percent_of_heat_capacity_that_carries_half_the_heat": 0.21}, "frequency_below_which_heat_is_carried_cm-1": {"50%": 40, "90%": 167}, "percent_of_heat_by_frequency_cm-1": {"0 to 20": 26, "20 to 40": 25, "40 to 60": 12, "60 to 80": 4, "80 to 100": 6, "100 to 120": 7, "120 to 140": 4, "140 to 160": 3, "160 to 180": 6, "180 to 200": 2, "over 200": 5}, "percent_of_heat_by_branch": {"1": 14, "2": 15, "3": 11, "4": 1, "5": 4, "6": 2, "7 to 108": 53}, "modes_that_carry_the_most_heat": [{"branch": 3, "at": "q = (1/7, 0, 0)", "equivalent_wavevectors": 2, "frequency_cm-1": 21, "speed_km_per_s": 3.1, "lifetime_ps": 21, "percent_of_heat": 4.3}, {"branch": 3, "at": "q = (0, 0, 1/5)", "equivalent_wavevectors": 2, "frequency_cm-1": 17, "speed_km_per_s": 3.0, "lifetime_ps": 19, "percent_of_heat": 2.8}, {"branch": 2, "at": "q = (1/7, 1/5, 1/5)", "equivalent_wavevectors": 8, "frequency_cm-1": 19, "speed_km_per_s": 1.7, "lifetime_ps": 13, "percent_of_heat": 2.3}, {"branch": 1, "at": "q = (1/7, 0, 1/5)", "equivalent_wavevectors": 4, "frequency_cm-1": 15, "speed_km_per_s": 1.9, "lifetime_ps": 19, "percent_of_heat": 2.1}, {"branch": 2, "at": "q = (0, 0, 1/5)", "equivalent_wavevectors": 2, "frequency_cm-1": 10, "speed_km_per_s": 1.8, "lifetime_ps": 37, "percent_of_heat": 1.9}, {"branch": 2, "at": "q = (1/7, 1/5, 0)", "equivalent_wavevectors": 4, "frequency_cm-1": 16, "speed_km_per_s": 1.7, "lifetime_ps": 18, "percent_of_heat": 1.7}, {"branch": 2, "at": "q = (0, 1/5, 0)", "equivalent_wavevectors": 2, "frequency_cm-1": 11, "speed_km_per_s": 1.8, "lifetime_ps": 24, "percent_of_heat": 1.6}, {"branch": 1, "at": "q = (0, 0, 1/5)", "equivalent_wavevectors": 2, "frequency_cm-1": 7, "speed_km_per_s": 1.4, "lifetime_ps": 49, "percent_of_heat": 1.5}], "heat_capacity_weighted_anharmonic_linewidth_percent_of_frequency": 3.3, "cubic_forces_at_classical_thermal_displacements_percent_of_harmonic": 24, "four_phonon_percent_of_heat_carrying_phonons_scattering": 12, "tunnelling_percent_of_conductivity": 24}, "structure": {"cell": {"a": 7.499, "b": 10.987, "c": 12.93}, "sites": [["Cs", "4c", 0.0113, 0.25, 0.0561], ["Cs", "8d", 0.1045, 0.0294, 0.7868], ["Fe", "8d", 0.0097, 0.6285, 0.5074], ["S", "4c", 0.0431, 0.25, 0.3498], ["S", "4c", 0.3981, 0.25, 0.8719], ["S", "8d", 0.2299, 0.0133, 0.5363]], "relaxed_in": "r²SCAN+rVV10", "starting_structure": "a calculated one from the Materials Project"}, "ground_state": {"method": "r²SCAN+rVV10", "program": "dft", "energy_above_hull_meV_per_atom": 0, "magnetic_order": "antiferromagnetic"}, "notes_on_the_results": {"notes": ["The conductivity would be 11% higher without four-phonon scattering, and unchanged in the relaxation-time approximation.", "Our own correction for the longest sound waves, which phono3py's mesh samples poorly, gives 9% of the conductivity.", "The grains' walls are taken to scatter every phonon. The conductivity in grains includes 0.14 W/(m K) of tunnelling, which was calculated again with the walls' scattering added to the modes' widths. The values by axis within one grain include tunnelling.", "Tunnelling isn't calculated again for the mean values without four-phonon scattering and with one isotope of each element, but is held at 0.14 W/(m K).", "By the fitted force constants, the lowest optical mode at Γ is 25 cm⁻¹, with 97% of its kinetic energy on Cs (54% on Cs2 and 43% on Cs1); and the lowest mode of the waves that double the cell, at q = (0, 0, 1/2), is 18 cm⁻¹, moving the atoms mostly along a, with 70% of its kinetic energy on Cs (44% on Cs2 and 26% on Cs1), 16% on S and 14% on Fe. Under 40 cm⁻¹ the fit can be off by tens of cm⁻¹, and can hide a weak instability. A mode can be low because its atoms are heavy, so these shares needn't show which atom is held most loosely.", "A separate calculation of its harmonic spectrum, by frozen waves, found no imaginary mode at its own wavevectors."]}, "run_times": {"this_property": ["Drawing of randomly displaced supercells: 2 s on 4 vCPUs (AMD EPYC).", "r²SCAN+rVV10 single point, 44 runs (spin-polarised): from 49 s (144 atoms, 2 k-points) to 9.8 min (180 atoms, 2×2×2 k-mesh) on 16 vCPUs, summing to 1.9 h.", "PBEsol+U single point (36 atoms, 12 k-points, spin-polarised): 59 s on 4 vCPUs (Intel Xeon).", "PBEsol+U single point (36 atoms, 54 k-points, spin-polarised): 2.0 min on 16 vCPUs (Intel Xeon).", "PBEsol+U relaxation (36 atoms, 12 k-points, spin-polarised, 5 steps): 52 s on 16 vCPUs (Intel Xeon).", "PBEsol+U single point with band energies, 2 runs (36 atoms, 54 k-points, spin-polarised): 1.7 min (bands at 5 k-points) and 2.0 min (bands at 46 k-points) on 16 vCPUs (Intel Xeon).", "PBEsol+U DFPT permittivity and Born charges with their ground state (36 atoms, 16 k-points, further k-points of its own for the field's response, spin-polarised): 3.4 min on 16 vCPUs (Intel Xeon).", "phono3py and FourPhonon, phonon Boltzmann transport with three-phonon scattering and randomly sampled four-phonon processes, after a fit of force constants to given forces (36 atoms, 175 three-phonon q-points): 5.2 min on 16 vCPUs (AMD EPYC).", "Together these used 34 vCPU-hours."]}}